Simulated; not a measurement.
{"formula": "C11H12N4O8Zn2", "space_group": "P-1", "property": "relaxed structure and formation energy", "method": {"name": "r²SCAN+rVV10", "program": "dft", "known_error": "On molecular and organic crystals with hydrogen in our tests, none with a Hubbard U, it put 14 formation energies 0.1 eV per atom below their measured enthalpies, and made volumes 5% too small, on average. Its competing phases and elements may have used any of our builds. Put on one zero, their energies agreed within 0.13 meV per atom in nine of ten, but about one magnetic run in fifty ended in another state."}, "notes": ["The hull is built from a list of measured and predicted phases of these elements, in the same method. Most of those were relaxed by a learned potential and then loosely by DFT, which in a few left the potential's cell as it was.", "The formation energy leaves out zero-point energy, which matters with so much hydrogen.", "An organic compound can lie far above the hull and still keep, since its bonds change only over high barriers.", "The groups are judged by their atoms' distances, and leave out bonds to metals.", "A label such as Zn1 counts that element's sites, in the structure's order.", "The formation energy is relative to hcp Zn, graphite, O₂ molecules, N₂ molecules and H₂ molecules.", "Our list of phases has no other structure of this formula, so none was compared.", "The gap in r²SCAN+rVV10 is typically 20 to 30% too narrow, by our tests."], "caution": "Some of these results are doubtful; see the notes after them.", "structure": {"cell": {"a": 7.558, "b": 8.7, "c": 11.013, "alpha": 80.48, "beta": 83.75, "gamma": 74.58}, "sites": [["Zn", "2i", 0.02, 0.2987, 0.3075], ["Zn", "2i", 0.1127, 0.0269, 0.6015], ["C", "2i", 0.0059, 0.9244, 0.9923], ["C", "2i", -0.004, 0.6212, 0.3669], ["C", "2i", 0.0391, 0.8727, 0.8685], ["C", "2i", 0.2209, 0.71, 0.2758], ["C", "2i", 0.2481, 0.5508, 0.2583], ["C", "2i", 0.3468, 0.2188, 0.8852], ["C", "2i", 0.3387, 0.6817, 0.5634], ["C", "2i", 0.3578, 0.7932, 0.2311], ["C", "2i", 0.4669, 0.4564, 0.8569], ["C", "2i", 0.4258, 0.2963, 0.1911], ["C", "2i", 0.4892, 0.5792, 0.494], ["O", "2i", 0.0364, 0.2373, 0.1443], ["O", "2i", 0.1331, 0.9409, 0.7866], ["O", "2i", 0.0971, 0.0926, 0.4129], ["O", "2i", 0.232, 0.6115, 0.634], ["O", "2i", 0.3283, 0.8305, 0.5468], ["O", "2i", 0.3332, 0.5239, 0.9177], ["O", "2i", 0.3568, 0.114, 0.6033], ["O", "2i", 0.359, 0.9311, 0.2482], ["N", "2i", 0.0573, 0.7527, 0.3473], ["N", "2i", 0.1062, 0.4933, 0.3153], ["N", "2i", 0.4004, 0.4666, 0.1986], ["N", "2i", 0.4945, 0.296, 0.8366], ["H", "2i", 0.0185, 0.1635, 0.93], ["H", "2i", 0.1322, 0.386, 0.5825], ["H", "2i", 0.2004, 0.0268, 0.3674], ["H", "2i", 0.255, 0.2934, 0.9473], ["H", "2i", 0.27, 0.2075, 0.8101], ["H", "2i", 0.3262, 0.2799, 0.1333], ["H", "2i", 0.4041, 0.0988, 0.9334], ["H", "2i", 0.4302, 0.0759, 0.6751], ["H", "2i", 0.4195, 0.3632, 0.5686], ["H", "2i", 0.4508, 0.1216, 0.5357], ["H", "2i", 0.4351, 0.7502, 0.8468], ["H", "2i", 0.4095, 0.2318, 0.2839]], "relaxed_in": "r²SCAN+rVV10", "before_relaxation": {"source": "a measured one from the Crystallography Open Database", "space_group": "P-1", "cell": {"a": 7.887, "b": 8.713, "c": 11.451, "alpha": 83.47, "beta": 80.19, "gamma": 73.05}, "sites": [["Zn", "2i", 0.037, 0.2818, 0.3154], ["Zn", "2i", 0.0906, 0.0346, 0.6018], ["C", "2i", 0.0003, 0.9304, 0.9847], ["C", "2i", 0.0156, 0.6086, 0.3682], ["C", "2i", 0.0171, 0.8914, 0.8593], ["C", "2i", 0.2408, 0.6844, 0.2799], ["C", "2i", 0.2679, 0.5246, 0.2613], ["C", "2i", 0.3227, 0.2655, 0.8781], ["C", "2i", 0.3251, 0.684, 0.5653], ["C", "2i", 0.3808, 0.7599, 0.2397], ["C", "2i", 0.4452, 0.4949, 0.8557], ["C", "2i", 0.4514, 0.2621, 0.1867], ["C", "2i", 0.491, 0.5749, 0.5039], ["O", "2i", 0.0594, 0.2141, 0.1558], ["O", "2i", 0.0983, 0.966, 0.7801], ["O", "2i", 0.1047, 0.0836, 0.4178], ["O", "2i", 0.2124, 0.6168, 0.6234], ["O", "2i", 0.3113, 0.8308, 0.5541], ["O", "2i", 0.3152, 0.5657, 0.9209], ["O", "2i", 0.3406, 0.1214, 0.5985], ["O", "2i", 0.3807, 0.8972, 0.2619], ["N", "2i", 0.0761, 0.737, 0.3518], ["N", "2i", 0.1265, 0.4738, 0.3156], ["N", "2i", 0.4221, 0.4337, 0.1987], ["N", "2i", 0.4723, 0.3342, 0.8308], ["H", "2i", 0.0105, 0.1493, 0.9555], ["H", "2i", 0.095, 0.3906, 0.5875], ["H", "2i", 0.189, 0.033, 0.369], ["H", "2i", 0.245, 0.3296, 0.9393], ["H", "2i", 0.2566, 0.2643, 0.8153], ["H", "2i", 0.3602, 0.2477, 0.1467], ["H", "2i", 0.3688, 0.1576, 0.9106], ["H", "2i", 0.39, 0.104, 0.662], ["H", "2i", 0.415, 0.3829, 0.5301], ["H", "2i", 0.424, 0.099, 0.54], ["H", "2i", 0.4332, 0.7807, 0.8585], ["H", "2i", 0.4463, 0.2067, 0.2641]]}}, "values": {"formation_energy_eV_per_atom": -0.584, "energy_above_hull_meV_per_atom": 159, "cohesive_energy_eV_per_atom": 4.86, "band_gap_eV": 2.37, "gap_is_direct": false, "least_direct_gap_eV": 2.38, "density_g_per_cm3": 2.22, "volume_Å3_per_atom": 9.28, "magnetic_order": "none", "covalent_groups_of_non_metals_per_formula_unit": {"C4H2O4": 1, "C7H7N4O2": 1, "OH": 1, "H2O": 1}, "dimensions_of_bonding": 3, "is_polar": false, "nearest_neighbours_Å": {"O–H": 0.98, "C–H": 1.08, "C–O": 1.22, "C–N": 1.32, "C–C": 1.33, "Zn–O": 1.94}, "neighbours": {"Zn1": "3 O (2 at 1.94 and 1 at 1.95 Å) and 1 N at 1.99 Å [ZnO₃N, with angles of 95 to 125°]", "Zn2": "5 O at 2.06 to 2.18 Å and 1 N at 2.13 Å [ZnO₅N octahedron, angles 78 to 99°]", "C1 and C11": "1 H at 1.08 Å and 2 C at 1.33 to 1.48 Å (C–C–C 121 to 122°)", "C2": "1 H at 1.08 Å and 2 N at 1.32 and 1.37 Å (N–C–N 115°)", "C3 and C7": "2 O at 1.26 to 1.27 Å (126° apart) and 1 C at 1.47 to 1.48 Å", "C4": "2 C at 1.39 and 1.42 Å and 1 N at 1.39 Å", "C5": "2 N at 1.35 and 1.36 Å and 1 C at 1.39 Å", "C6 and C10": "3 H at 1.08 to 1.09 Å and 1 N at 1.46 Å", "C8": "1 O at 1.25 Å, 1 N at 1.40 Å and 1 C at 1.42 Å", "C9": "1 O at 1.22 Å and 2 N at 1.38 and 1.41 Å", "O1, O2, O4 and O5": "1 C at 1.26 to 1.27 Å and 1 Zn at 1.94 to 2.14 Å (C–O–Zn 118 to 135°)", "O3": "1 H at 0.98 Å and 3 Zn (1 at 1.95, 1 at 2.07 and 1 at 2.15 Å)", "O6 and O8": "1 C at 1.22 to 1.25 Å", "O7": "2 H at 0.98 Å (102° apart) and 1 Zn at 2.18 Å", "N1 and N2": "2 C at 1.32 to 1.39 Å (104° apart) and 1 Zn at 1.99 to 2.13 Å", "N3 and N4": "3 C at 1.36 to 1.46 Å", "H1, H2, H4, H5, H6, H7, H9, H11 and H12": "1 C at 1.08 to 1.09 Å", "H3, H8 and H10": "1 O at 0.98 Å, facing 1 O at 1.83 to 1.92 Å (O–H···O 149 to 165°)"}, "shortest_distances_of_other_pairs_Å": {"Zn–Zn": 3.12}, "lowest_mixture_of_other_formulas": [{"formula": "NH4CH2O2N", "space_group": "Ibam", "share_of_atoms": 0.595, "formation_energy_eV_per_atom": -0.731, "structure_is_from": "the Materials Project"}, {"formula": "C", "share_of_atoms": 0.216}, {"formula": "ZnCO3", "space_group": "R-3c", "share_of_atoms": 0.135, "formation_energy_eV_per_atom": -1.623, "structure_is_from": "the Materials Project"}, {"formula": "ZnO", "space_group": "P6_3mc", "share_of_atoms": 0.054, "formation_energy_eV_per_atom": -1.665, "structure_is_from": "the Materials Project"}], "energy_above_that_mixture_meV_per_atom": 159}, "measured": ["Measured at an unlisted temperature: a = 7.887 Å, b = 8.713 Å, c = 11.451 Å, α = 83.47°, β = 80.19° and γ = 73.05° (Wang et al., Journal of Materials Chemistry B, 2013; COD 7239580). The relaxed volume is 7.2% smaller. In the measured cell, the relaxed fractional coordinates put the farthest atom 0.56 Å from its measured place."], "notes_on_the_results": {"notes": ["DFT reaches this structure both by itself and after a learned potential has taken the relaxation's first steps. No distortion of lower symmetry was looked for, except any that an order of spins or orbitals brings, so the crystal may be unstable against one.", "Its volume ends 7% smaller than in the measured structure from which it began.", "Through its 3 O and 1 N, Zn1 shares corners with 2 Zn (Zn–O–Zn 104 to 134°). Through its 5 O and 1 N, Zn2 shares an edge with 1 Zn, and corners with 2 Zn (Zn–O–Zn 104 to 134°). That count leaves out C.", "No moments survive from a start with parallel spins.", "The band gap is indirect, from a point near k = (−0.11, 0.15, 0.44) to the zone-boundary point k = (0.5, 0.5, 0.5). The least direct gap lies at the zone-boundary point k = (0, 0, 0.5). Here k is in the reciprocal axes of the conventional cell."]}, "run_times": {"relaxation_and_ground_state": ["The learned potential PET-MAD, first guess at the structure, which DFT may not use (74 atoms): 2.5 min on 4 vCPUs (AMD EPYC).", "r²SCAN+rVV10 single point, 3 runs (74 atoms): from 13 s (12 k-points, spin-polarised) to 30 s (60 k-points) on 16 vCPUs (AMD EPYC), summing to 59 s.", "r²SCAN+rVV10 relaxation, 4 runs (74 atoms): from 9 s (12 k-points, 2 steps) to 39 s (12 k-points, 15 steps) on 16 vCPUs (AMD EPYC), summing to 92 s.", "r²SCAN+rVV10 single point with band energies, 2 runs (74 atoms, 18 k-points): 29 s (bands at 60 k-points) and 38 s (bands at 96 k-points) on 16 vCPUs (AMD EPYC).", "Together these used 68 vCPU-minutes."]}}